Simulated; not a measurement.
{"formula": "YF3", "space_group": "P-3c1", "property": "Bader charges", "method": {"name": "r²SCAN, with Bader's analysis of the density", "program": "our DFT code", "known_error": "In our tests on over 100 crystals, our DFT code's and VASP's mean charges of an element differed by 0.01 e in the median, and by about 0.3 e at most, in perchlorates, where our DFT code's match a calculation with all the electrons."}, "notes": ["A Bader charge is not an oxidation state: in a salt it's usually smaller, and in an alloy it also counts how the atoms share the space.", "Our own script averages the atoms' charges, and gives any maximum of the density on a bond between two like atoms of a non-metal or metalloid to those atoms.", "The remaining notes are on the crystal's structure and ground state.", "A real form can lie above another if it is made at high pressure or temperature. DFT can also misrank two forms, as r²SCAN puts rutile above anatase, and hcp Co above bcc.", "The gap of a halide in r²SCAN is typically 25 to 35% too narrow, by our tests."], "values": {"mean_charges_e": {"Y": 2.44, "F": -0.81}, "mean_basin_volumes_Å3": {"Y": 11.5, "F": 11.5}}, "structure": {"cell": {"a": 6.765, "c": 6.95}, "sites": [["Y", "6f", 0.3458, 0, 0.25], ["F", "2a", 0, 0, 0.25], ["F", "4d", "1/3", "2/3", 0.1822], ["F", "12g", 0.0675, 0.3742, 0.9211]], "relaxed_in": "r²SCAN", "starting_structure": "a calculated one from the Materials Project"}, "ground_state": {"method": "r²SCAN", "program": "our DFT code", "energy_above_hull_meV_per_atom": 27, "magnetic_order": "none"}, "notes_on_the_results": {"notes": ["The remaining notes are on the crystal's structure and ground state.", "The crystal lies 27 meV per atom above another structure of this formula, a measured one (COD 4124705) in space group Pnma."]}, "run_times": {"this_property": ["Our DFT code, r²SCAN single point with Bader charges (24 atoms, 144 k-points): 19 s on 4 vCPUs (AMD EPYC)."]}}